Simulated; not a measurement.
{"formula": "Sr3CoTaO7", "space_group": "Aea2", "property": "magnetic ordering temperature, exchange couplings and magnons", "method": {"name": "r²SCAN linear response, with a classical Monte Carlo", "program": "The DFT code and UppASD 6.0.2", "known_error": "On insulators it came within a fifth of the measured ordering temperature for 10 of 16 in our first test, but within a quarter for only 3 of 11 in a second, where it gave 0.5 to 5 times the measured one."}, "notes": ["These values belong to the calculated collinear order, which may well not be the real one, and another order would have others.", "The spins are turned slightly, with all the electrons free to relax, and the energy is mapped on E = −Σ J e·e over pairs of unit vectors, so a positive J favours parallel spins.", "The response is on a k-mesh of 30 points, with 972 empty bands and a smearing of 0.05 eV.", "The response leaves out the U with which the crystal was relaxed.", "The Curie–Weiss temperature is much rougher than an ordering temperature, and can have the wrong sign where couplings compete.", "A coupling's neighbours are the number of such pairs that an atom of its first site has, on average.", "With the same couplings, quantum spins S would have mean-field and Curie–Weiss temperatures (S + 1)/S times as large as these classical ones.", "An element's sites are numbered as they come in the structure.", "The values leave out spin–orbit coupling.", "The remaining notes are on the crystal's structure and ground state.", "In our tests on oxides, the gap in r²SCAN with a U missed measured ones by 0.5 eV on average, and was about as often too wide as too narrow.", "r²SCAN+U can choose the wrong magnetic order, or give one to a crystal that really has none.", "With a U, an order of the d orbitals can distort a crystal far more than it really does."], "caution": "Some of these results are doubtful; see the notes after them.", "values": {"neel_temperature_K": 236, "mean_field_temperature_K": 557, "curie_weiss_temperature_K": -495, "model_keeps_the_order": true, "magnon_bandwidth_meV": 87, "fastest_magnon_speed_km_per_s": 33, "mean_spins_with_what_they_induce_μB": {"Co": 3.66}, "chief_couplings": [{"pair": "Co–Co", "distance_Å": 3.88, "neighbours": 4, "spins": "opposed", "J_meV": -33.5}, {"pair": "Co–Co", "distance_Å": 5.49, "neighbours": 4, "spins": "parallel", "J_meV": 2.5}, {"pair": "Co–Co", "distance_Å": 7.76, "neighbours": 2, "spins": "parallel", "J_meV": -4.9}, {"pair": "Co–Co", "distance_Å": 7.76, "neighbours": 2, "spins": "parallel", "J_meV": 3.8}]}, "structure": {"cell": {"a": 5.489, "b": 5.49, "c": 21.509}, "sites": [["Sr", "4a", 0, 0, 0], ["Sr", "4a", 0, 0, 0.1639], ["Sr", "4a", 0, 0, 0.3747], ["Co", "4a", 0, 0, 0.5764], ["Ta", "4a", 0, 0, 0.7765], ["O", "4a", 0, 0, 0.4832], ["O", "4a", 0, 0, 0.6883], ["O", "4a", 0, 0, 0.8723], ["O", "8b", 0.1976, 0.1975, 0.2796], ["O", "8b", 0.2398, 0.2621, 0.0848]], "relaxed_in": "r²SCAN+U (U = 2.3 eV on Co)", "starting_structure": "a calculated one from the Materials Project"}, "ground_state": {"method": "r²SCAN+U", "program": "dft", "energy_above_hull_meV_per_atom": 26, "magnetic_order": "antiferromagnetic", "kind_of_order_is_decided_in_this_method": false}, "notes_on_the_results": {"notes": ["In this calculation it is an insulator. The moments on O5 (0.13 μB) and O1 (0.14 μB) count as induced, and not as spins.", "All of one atom's couplings add up to: Co +144 meV. In such a sum each counts as positive where it favours this order. The model fades them out between 7 and 14 Å, and each sum is of the faded ones, though the chief couplings are given whole. In the model, parallel spins lie 136 meV per spin above this order, with the structure held.", "This order isn't quite stable in the model, but cooling it in UppASD finds nothing that is lower by a thousandth of its energy.", "In one direction its order has next to no stiffness, since its layers or chains are hardly coupled or since couplings cancel, and a lone layer or chain of such spins never quite orders. So the Monte Carlo's figure is only an estimate: the temperature at which the order spreads across the finite sample that was simulated, or across one of its layers. Whether and where the real crystal orders would depend on its anisotropy and on quantum fluctuations, which are left out.", "The magnons are from linear spin-wave theory without anisotropy. The long waves' speed in the slowest direction couldn't be settled.", "The remaining notes are on the crystal's structure and ground state.", "The crystal's relaxation began in space group P1 with 48 atoms in the primitive cell, and ended within 0.03 Å of the higher symmetry of space group Aea2.", "Against the structure on which the magnetic orders were first compared, the lowest one's relaxation strains the crystal by up to 1.3% and shifts atoms by up to 0.43 Å."]}, "run_times": {"this_property": ["r²SCAN single point (96 atoms, 18 k-points, spin-polarised, light settings): 6.5 min on 16 vCPUs (AMD EPYC).", "r²SCAN single point with exchange couplings (96 atoms, 30 k-points, spin-polarised): 3.1 h on 32 vCPUs (Intel Xeon).", "UppASD, classical Heisenberg Monte Carlo temperature scan with the model's ground state and spin waves (8 spins and 304 couplings per cell, supercells of some thousands of spins): 46 s on 16 vCPUs (AMD EPYC).", "Together these used 103 vCPU-hours."]}}